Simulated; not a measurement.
{"formula": "ScPtSn", "space_group": "P-62c", "property": "plasma frequency and Fermi velocity", "method": {"name": "r²SCAN", "program": "The DFT code and BoltzTraP2 26.3.1", "known_error": "In our tests on 28 metals, its plasma frequencies missed the measured ones by 13% in the median and were mostly too high, most of all in the magnets Fe and FeSn, at 1.7 and 2.6 times the measured."}, "notes": ["BoltzTraP2 interpolated the bands from 360 irreducible k-points. The sums over the Fermi surface are at 300 K, without spin–orbit coupling. The plasma frequency is Drude's, unscreened. All electrons are taken to have one mean free path λ, which isn't calculated. Correlations that make electrons heavier are left out.", "The remaining notes are on the crystal's structure and ground state.", "A real form can lie above another if it is made at high pressure or temperature. DFT can also misrank two forms, as r²SCAN puts rutile above anatase, and hcp Co above bcc."], "values": {"plasma_frequency_eV": 1.93, "rms_fermi_velocity_1e5_m_per_s": 2.47, "resistivity_times_mean_free_path_1e-16_ohm_m2": 36.7, "lowest_plasma_frequency_eV": 1.35, "highest_plasma_frequency_eV": 2.74, "resistivity_times_mean_free_path_along_best_axis_1e-16_ohm_m2": 22.0, "resistivity_times_mean_free_path_along_worst_axis_1e-16_ohm_m2": 55.1}, "structure": {"cell": {"a": 7.414, "c": 7.357}, "sites": [["Sc", "6h", 0.0181, 0.4041, 0.25], ["Pt", "2b", 0, 0, 0.25], ["Pt", "4f", "1/3", "2/3", 0.5377], ["Sn", "6g", 0.7264, 0, 0]], "relaxed_in": "r²SCAN", "starting_structure": "a measured one from the Crystallography Open Database"}, "ground_state": {"method": "r²SCAN", "program": "dft", "energy_above_hull_meV_per_atom": 28, "magnetic_order": "none"}, "notes_on_the_results": {"notes": ["The plasma frequency is 1.35 eV in the ab plane and 2.74 along c, with a root mean square of 1.93. On their own k-mesh, these sums have 0.45 states per eV and atom at the Fermi level.", "The resistivity times λ is 55.1 × 10⁻¹⁶ Ω m² in the ab plane and 22.0 along c, with a harmonic mean of 36.7.", "The remaining notes are on the crystal's structure and ground state.", "The crystal lies 28 meV per atom above another structure of this formula, one from OQMD in space group F-43m."]}, "run_times": {"this_property": ["r²SCAN single point with band energies, 7 runs (18 atoms, 162 k-points): from 19 s (bands at 32 k-points) to 93 s (bands at 320 k-points) on 16 vCPUs (AMD EPYC), summing to 7.3 min.", "BoltzTraP2, band interpolation and Boltzmann transport, 4 runs (18 atoms, 6 bands): from 2 s (32 irreducible k-points) to 3 s (360 irreducible k-points) on 4 vCPUs, summing to 9 s.", "Together these used 1.9 vCPU-hours."]}}